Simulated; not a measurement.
{"formula": "IrBrCl3", "space_group": "Cc", "property": "orbital make-up of the electronic states", "method": {"name": "r²SCAN+rVV10, with Löwdin's projections of the states", "program": "our DFT code", "known_error": "In our tests on 61 crystals, our DFT code and VASP agreed within 0.05 eV on a centre and 1 point on a share nine times in ten, but another choice of orbitals often changes a share by 10 to 60% of itself, and typically moves a centre by 0.1 eV, or by 0.3 for an early metal's d and 0.7 for a metal's p."}, "notes": ["Our DFT code projects the states on free atoms' orbitals, made orthogonal by Löwdin's method, and our own script averages over energy, so counts and shares are approximate.", "A shell's centre is the mean energy of the middle 80% of its filled states, over all its element's atoms, and its marks are the means around their 10% and 90% points. Its count includes its share of the bonds, so a formally empty shell has one too.", "Energies are from the Fermi level, and states are counted down to −12 eV, or −17 for Br 4p and Cl 3p. A shell may have gaps between its marks, so its centre is a mean and needn't be a level. Weight in a distant band can pull a mark far out, and the centre too.", "Densities of states are of both spins, and are converged to about 5%, except beside narrow peaks and in dips. Those at the Fermi level are averaged over about 0.1 eV, so beside a steep edge they take in its tail.", "The rest of the states lies in shells that aren't named, such as most elements' outer s, or in no orbital, as between the atoms. Most metals' empty p shells aren't projected on, so their neighbours' counts and shares take in part of that weight.", "These states are calculated without spin–orbit coupling, which would split Br 4p and Ir 5d.", "The remaining notes are on the crystal's structure and ground state.", "Without a U, r²SCAN+rVV10 can turn an insulating oxide or halide with moments into a metal.", "The magnetic orders were compared without spin–orbit coupling, which is strong on Ir, and can change which is lowest.", "r²SCAN+rVV10 can give a metal moments that are too large, or that the real one lacks, and can choose the wrong order."], "structure": {"cell": {"a": 6.915, "b": 13.905, "c": 6.028, "beta": 124.92}, "sites": [["Ir", "4a", 0, 0.0655, 0], ["Br", "4a", 0.2545, 0.1839, 0.0082], ["Cl", "4a", 0.2228, 0.06, 0.475], ["Cl", "4a", 0.2559, 0.3227, 0.4877], ["Cl", "4a", 0.2733, 0.4411, 0.0242]], "relaxed_in": "r²SCAN+rVV10", "starting_structure": "a calculated one from the Alexandria database"}, "values": {"filled_shells": {"Ir 5d": {"electrons_per_atom": 7.2, "centre_eV": -3.24, "lower_mark_eV": -5.9, "upper_mark_eV": -0.5}, "Br 4p": {"electrons_per_atom": 5.1, "centre_eV": -2.33, "lower_mark_eV": -4.9, "upper_mark_eV": -0.5}, "Cl 3p": {"electrons_per_atom": 5.2, "centre_eV": -3.5, "lower_mark_eV": -6.0, "upper_mark_eV": -1.0}}, "states_at_the_fermi_level_per_eV_per_atom": 0.31, "mean_states_per_eV_per_atom_in_ranges_from_the_fermi_level": {"−1.5 to 0 eV": 0.89, "−0.3 to 0 eV": 0.33, "0 to 0.3 eV": 0.67, "0 to 1.5 eV": 0.13}, "shares_at_the_fermi_level_percent": {"Ir 5d": 41, "Br 4p": 32, "Cl 3p": 27, "the rest": 1}, "states_at_the_fermi_level_per_eV_per_atom_of_its_element": {"Ir 5d": 0.63, "Br 4p": 0.48, "Cl 3p": 0.14}}, "ground_state": {"method": "r²SCAN+rVV10", "program": "our DFT code", "energy_above_hull_meV_per_atom": 57, "magnetic_order": "antiferromagnetic", "kind_of_order_is_decided_in_this_method": false}, "notes_on_the_results": {"notes": ["Within 1.5 eV of the Fermi level the density of states, per eV and atom and averaged over about 0.1 eV, is highest (1.39) at −0.60 eV. It stays above half of that from −1.18 to −0.28 eV. Within 1.5 eV of the Fermi level it is lowest (0.000) at +1.15 eV."]}, "run_times": {"this_property": ["Our DFT code, r²SCAN+rVV10 single point with density of states (20 atoms, 120 k-points, 693-point k-mesh for the density of states, spin-polarised): 9.7 min on 16 vCPUs (Intel Xeon)."]}}